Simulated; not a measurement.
{"formula": "K2InPuCl6", "space_group": "P2_1/c", "property": "relaxed structure and formation energy", "method": {"name": "r²SCAN+U (U = 1 eV on Pu)", "program": "dft", "known_error": "On 18 oxides and halides of Np and Pu in our tests, each left out of the fit of its elements' energies, it missed measured formation enthalpies by 0.04 eV per atom on average, but, partly against estimated enthalpies, it put some halides 0.05 to 0.27 too low."}, "notes": ["A learned potential took the relaxation's first steps, and DFT finished it. No distortion of lower symmetry was looked for, except any that an order of spins or orbitals brings, so the crystal may be unstable against one.", "The values with spin–orbit coupling rest on a further run, with no atom moved and the spins started along c. All the others leave it out.", "The hull is built from a list of measured and predicted phases of these elements, in the same method. Most of those were relaxed by a learned potential and then loosely by DFT, which in a few left the potential's cell as it was.", "The energies of the metals with a U, and of O₂, F₂ and Cl₂, each have a shift that is fitted to measured formation enthalpies.", "The density takes Pu's mass number as 244.", "A label such as Cl1 counts that element's sites, in the structure's order.", "The formation energy is relative to bcc K, tetragonal In, Pu's fitted energy and Cl₂'s fitted energy.", "Our list of phases has no other structure of this formula, so none was compared.", "The moments on plutonium are the spins alone, without the orbital moment, which opposes the spin and is usually as large or larger. The real moments on plutonium, and their order, may be quite different, or they may vanish. With five 5f electrons plutonium's real moment is about 1 μB at most, and with six it is zero, so a larger spin here doesn't mean a larger real moment.", "Plutonium has no stable isotope, so this crystal is radioactive.", "The formation energy isn't corrected for spin–orbit coupling.", "In our tests on NpO₂ and PuO₂, the gap in r²SCAN+U was 0.9 to 1.4 eV too narrow (against the measured gaps in McCleskey et al., J. Appl. Phys. 113, 013515, 2013).", "With spin–orbit coupling a gap in r²SCAN+U is usually too narrow, so it needn't be nearer the real one than the gap without.", "r²SCAN+U can choose the wrong magnetic order, or give one to a crystal that really has none."], "caution": "Some of these results are doubtful; see the notes after them.", "structure": {"cell": {"a": 7.485, "b": 8.111, "c": 12.585, "beta": 122.27}, "sites": [["K", "4e", 0.2036, 0.0801, 0.7369], ["In", "2a", 0, 0, 0], ["Pu", "2d", 0.5, 0, 0.5], ["Cl", "4e", 0.1496, 0.1721, 0.4469], ["Cl", "4e", 0.2491, 0.7215, 0.4134], ["Cl", "4e", 0.4129, 0.0727, 0.2656]], "relaxed_in": "r²SCAN+U (U = 1 eV on Pu)", "before_relaxation": {"source": "a calculated one from the Alexandria database", "space_group": "P2_1/c", "cell": {"a": 7.56, "b": 8.095, "c": 13.213, "beta": 124.07}, "sites": [["K", "4e", 0.2167, 0.0752, 0.7469], ["In", "2a", 0, 0, 0], ["Pu", "2d", 0.5, 0, 0.5], ["Cl", "4e", 0.1483, 0.181, 0.435], ["Cl", "4e", 0.2563, 0.7193, 0.4241], ["Cl", "4e", 0.4075, 0.0634, 0.2718]]}}, "values": {"formation_energy_eV_per_atom": -2.071, "energy_above_hull_meV_per_atom": 44, "band_gap_eV": 1.99, "gap_is_direct": false, "least_direct_gap_eV": 2.03, "density_g_per_cm3": 3.34, "volume_Å3_per_atom": 32.3, "magnetic_order": "ferromagnetic", "kind_of_order_is_decided_in_this_method": false, "net_moment_μB_per_formula_unit": 5.0, "band_gap_with_spin_orbit_eV": 1.8, "dimensions_of_bonding": 3, "is_polar": false, "nearest_neighbours_Å": {"Pu–Cl": 2.72, "In–Cl": 3.09, "K–Cl": 3.14}, "neighbours": {"K": "7 Cl at 3.14 to 3.53 Å", "In": "6 Cl (2 at 3.09 and 4 at 3.17 Å) [InCl₆ octahedron, angles 79 to 101°]", "Pu": "6 Cl (4 at 2.72 and 2 at 2.76 Å) [PuCl₆ octahedron]", "Cl1": "1 Pu at 2.72 Å, 1 In at 3.09 Å and 3 K (1 at 3.16, 1 at 3.51 and 1 at 3.53 Å)", "Cl2": "1 Pu at 2.76 Å, 1 In at 3.17 Å and 2 K at 3.20 and 3.29 Å", "Cl3": "1 Pu at 2.72 Å, 2 K at 3.14 and 3.15 Å and 1 In at 3.17 Å"}, "lowest_mixture_of_other_formulas": [{"formula": "K2PuCl5", "space_group": "Pnma", "share_of_atoms": 0.8, "formation_energy_eV_per_atom": -2.403, "structure_is_from": "the Materials Project"}, {"formula": "InCl", "space_group": "P2_13", "share_of_atoms": 0.2, "formation_energy_eV_per_atom": -0.968, "structure_is_from": "the Materials Project"}], "energy_above_that_mixture_meV_per_atom": 44}, "notes_on_the_results": {"notes": ["Through its 6 Cl, In shares corners with 6 Pu. Through its 6 Cl, Pu shares corners with 6 In. That count leaves out K.", "The magnetic order is undecided, since the lowest states are too close to rank with confidence. The spins lie 7.5 Å or more apart and hardly couple, so they would be paramagnetic at all but the lowest temperatures.", "The gap depends on the order: in r²SCAN+U and on the same k-points, another state, with opposed spins and no net moment, has a gap that is 0.06 eV wider.", "Occupations of the f shells' natural orbitals, out of 1 for each spin, with U = 1 eV on Pu: Pu, majority 1.00, 0.99 × 4, 0.07 × 2 and minority 0.04 × 2, 0.03, 0.02, 0.01 × 2, 0.00. These 5f orbitals are found without spin–orbit coupling, which would mix them, so the real states are combinations of them.", "The electrons with a U may settle in several states, and this is the lowest that a search found in this cell.", "The band gap is indirect, from the zone-boundary point k = (0.5, 0, 0) to the zone-boundary point k = (0.5, 0.5, −0.5). Both edges of the gap belong to the majority spin. The least direct gap within one spin lies at the zone-boundary point k = (0.5, 0.5, −0.5). Here k is in the reciprocal axes of the conventional cell."]}, "run_times": {"relaxation_and_ground_state": ["The learned potential PET-OMat, first guess at the structure, which DFT may not use (20 atoms): 9 s on 4 vCPUs (AMD EPYC).", "r²SCAN+U single point, 7 runs (20 atoms, spin-polarised): from 64 s (12 k-points, light settings) to 4.2 min (18 k-points) on 4 vCPUs (Intel Xeon), summing to 14 min.", "r²SCAN+U single point, 5 runs (spin-polarised, light settings): from 24 s (20 atoms, 18 k-points) to 98 s (40 atoms, 8 k-points) on 16 vCPUs (Intel Xeon), summing to 4.8 min.", "r²SCAN+U search for the lowest filling of the orbitals, 2 runs (20 atoms, 4 k-points, spin-polarised, light settings): 93 s to 4.8 min each on 4 vCPUs (Intel Xeon).", "r²SCAN+U relaxation, 4 runs (spin-polarised): from 4.1 min (20 atoms, 60 k-points, 2 steps) to 12 min (20 atoms, 18 k-points, 18 steps) on 16 vCPUs (Intel Xeon), summing to 27 min.", "r²SCAN+U single point with band energies, 3 runs (20 atoms, spin-polarised): from 48 s (12 k-points, bands at 11 k-points) to 2.6 min (72 k-points, bands at 69 k-points) on 16 vCPUs (Intel Xeon), summing to 5.0 min.", "r²SCAN+U+SOC single point with band energies, 2 runs (20 atoms, 12 k-points): 8.6 min (bands at 11 k-points) and 19 min (with a search for the band edges over many further k-points) on 16 vCPUs.", "Together these used 19 vCPU-hours."]}}